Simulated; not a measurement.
{"formula": "Sc2Pd2Si", "space_group": "C2/c", "property": "plasma frequency and Fermi velocity", "method": {"name": "r²SCAN", "program": "The DFT code and BoltzTraP2 26.3.1", "known_error": "In our tests on 28 metals, its plasma frequencies missed the measured ones by 13% in the median and were mostly too high, most of all in the magnets Fe and FeSn, at 1.7 and 2.6 times the measured."}, "notes": ["BoltzTraP2 interpolated the bands from 852 irreducible k-points. The sums over the Fermi surface are at 300 K, without spin–orbit coupling. The plasma frequency is Drude's, unscreened. All electrons are taken to have one mean free path λ, which isn't calculated. Correlations that make electrons heavier are left out."], "values": {"plasma_frequency_eV": 2.37, "rms_fermi_velocity_1e5_m_per_s": 2.84, "resistivity_times_mean_free_path_1e-16_ohm_m2": 26.4, "lowest_plasma_frequency_eV": 2.02, "highest_plasma_frequency_eV": 2.76, "resistivity_times_mean_free_path_along_best_axis_1e-16_ohm_m2": 20.7, "resistivity_times_mean_free_path_along_worst_axis_1e-16_ohm_m2": 35.0}, "structure": {"cell": {"a": 9.169, "b": 5.767, "c": 6.924, "beta": 109.16}, "sites": [["Sc", "8f", 0.1609, 0.1066, 0.1557], ["Pd", "8f", 0.1149, 0.3749, 0.4667], ["Si", "4e", 0, 0.7181, 0.25]], "relaxed_in": "r²SCAN", "starting_structure": "a calculated one from the Alexandria database"}, "ground_state": {"method": "r²SCAN", "program": "dft", "energy_above_hull_meV_per_atom": 51, "magnetic_order": "none"}, "notes_on_the_results": {"notes": ["The plasma frequency is 2.76 eV at 3° from [10−1], 2.28 along b and 2.02 at 14° from [101], with a root mean square of 2.37. On their own k-mesh, these sums have 0.46 states per eV and atom at the Fermi level.", "The resistivity times λ is 20.7 × 10⁻¹⁶ Ω m² along [10−1], 27.2 along b and 35.0 at 16° from [101], with a harmonic mean of 26.4."]}, "run_times": {"this_property": ["r²SCAN single point with band energies, 5 runs (10 atoms, 288 k-points): from 10 s (bands at 116 k-points) to 22 s (bands at 320 k-points) on 16 vCPUs (AMD EPYC), summing to 82 s.", "BoltzTraP2, band interpolation and Boltzmann transport, 3 runs (10 atoms, 6 bands): from 4 s (116 irreducible k-points) to 4 s (852 irreducible k-points) on 4 vCPUs (AMD EPYC), summing to 12 s.", "Together these used 23 vCPU-minutes."]}}